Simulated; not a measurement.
{"property": "binding energies and charge levels of a defect pair", "host": "crystalline InGaZnO₄, with Ga and Zn ordered in rows", "formula": "InGaZnO4", "space_group": "P2/m", "defect": "Si on a site of Ga next to an interstitial F", "symbol": "Si_Ga–F_i", "method": "The defects' values and the gaps are calculated by DFT, and not measured. The main ones are the hybrid HSE06's, with PBE0's and r²SCAN's beside them where those were obtained. The program is the DFT code, a plane-wave PAW code, at 420 eV, with one mean-value k-point in each supercell. In every functional the cell is held at r²SCAN's lattice, and the host's sites and the distances between them are r²SCAN's. At each charge r²SCAN relaxed many starts in the small cell (sites, bonds made or broken, spins and random moves), and the best of those in the main cell. HSE06 then relaxed the best few at the charges that might be stable, with further starts where a carrier might settle on one atom. PBE0, whose gap is wider, relaxed HSE06's lowest states again. Charged cells have Kumagai and Oba's correction (Phys. Rev. B 89, 195205), by our own code, with the static permittivity. Band edges are the perfect crystal's in the same functional, a hybrid's from a coarse mesh plus r²SCAN's change to a fine one, and they aren't shifted to the measured gap. As a check of the size, r²SCAN's lowest structures were relaxed again in the large cell. There is no spin–orbit coupling, dispersion term or vibrational energy. Each run's spin is collinear and fixed. Open shells with no net spin were tried only on dangling bonds in a covalent crystal, or where some moments had turned over by themselves. Holes on separate anions were mostly tried only with parallel spins, so their net spin is undecided.", "known_error": "Against 60 measured levels of pairs, most of them in Si and none a deep one in an oxide, this method's HSE06 missed by 0.09 eV on average and by at most 0.42, so close levels or spins may be in the wrong order, and 14 of the 60 came out metastable or at or beyond a band's edge. Against 18 measured binding energies HSE06 missed by 0.21 eV on average and by at most 0.74, nearly always binding too strongly. Other functionals' values weren't checked against measurements. Levels in wide-gap oxides and nitrides are probably less sure, since they move with the share of exact exchange. The large cell moved about 95% of r²SCAN's levels and bindings by 0.09 eV or less, though it tends to move a layered host's further. Searching 61 defects again, with three times the random moves, found a lower state in HSE06 for 5 of them, by 0.2 to 0.5 eV, and at 7 of 183 stable charges.", "definitions": "The two parts are nearest neighbours of their kinds of site, and an interstitial lies beside its partner or on an atom beside it. A binding energy is the separate parts' energy less the pair's, so it's positive where they attract. At a fixed charge the parts share it in the cheapest way that their counted states allow, which may leave a hole (h⁺) or an electron (e⁻) to the crystal. At a given Fermi level each has its own stable charge, and electrons come and go at that level. A neutral defect is the lowest of its neutral state and its charged ones with their carriers given to the crystal, at the band's edge or self-trapped. Each charge has the lowest sites, shape and spin that were found for it, so a level may join states on unlike sites. Levels are thermodynamic. Stable charges, structures and unlabelled values are HSE06's. A level at or just beyond an edge is of a localised state, and may lie inside the real gap, above all where HSE06's is too narrow. Another functional's values are for the same charges, from its own valence band, and may lie outside its own gap. They're left out where no such state was obtained in it, or its lowest isn't counted. A state isn't counted if a carrier has over 30% of its weight spread on the far half of the atoms, so shallow, hydrogen-like levels are missing, and such a donor or acceptor shows as charged across the gap. Nor is one in which the host breaks down at an extreme charge, by joining its anions with more holes than the parts bring or by further atoms leaving their sites, though most that have a milder charge's shape do count, as do most pairs with v_O at +2. Such states weren't searched in full. A state's energy is its cell's less the perfect cell's, with its electrons exchanged at the valence band's top and no reservoir for its atoms. Its nearest atoms are in Å from its middle. An atom's moment is the spin in its share of the cell, which can be a neighbour's dangling bond's. A small v is a vacancy.", "notes_with_values_in_HSE06_unless_they_name_another_method": ["Some of these results are doubtful; see the notes after them."], "band_gap_eV": {"HSE06": 2.98, "PBE0": 3.68, "r2SCAN": 1.78}, "binding_energies": {"at_fixed_charge": [{"reaction": "Si_Ga(+1) + F_i(+1) → Si_Ga–F_i(+2)", "doubt": "Undecided, since in HSE06 it would move by +1.5 eV with the rearranged states that aren't counted.", "binding_eV": {"HSE06": -0.27, "PBE0": -0.27}}, {"reaction": "Si_Ga(+1) + F_i(0) → Si_Ga–F_i(+1)", "binding_eV": {"HSE06": 0.02, "PBE0": 0.02, "r2SCAN": -0.04}}, {"reaction": "Si_Ga(+1) + F_i(-1) → Si_Ga–F_i(0)", "binding_eV": {"HSE06": 0.36, "PBE0": 0.36, "r2SCAN": 0.32, "r2SCAN_in_the_large_cell": 0.32}}], "by_fermi_level_in_HSE06": [{"fermi_level": "the valence band's top", "reaction": "Si_Ga(+1) + F_i(+2) + e⁻ → Si_Ga–F_i(+2)", "doubt": "Undecided, since in HSE06 it would move by +1.5 eV with the rearranged states that aren't counted.", "binding_eV": {"HSE06": -0.31}}, {"fermi_level": "mid-gap", "reaction": "Si_Ga(+1) + F_i(-1) → Si_Ga–F_i(0)", "binding_eV": {"HSE06": 0.36}}, {"fermi_level": "the conduction band's bottom", "reaction": "Si_Ga(+1) + F_i(-1) → Si_Ga–F_i(0)", "binding_eV": {"HSE06": 0.36}}], "between_neutral_defects_in_HSE06": {"binding_eV": {"HSE06": 2.44}, "with_their_carriers_in_the_crystal": ["Si_Ga(+1)"]}}, "stable_charges_in_HSE06": [2, 1, 0], "charge_transition_levels": [{"transition": "(+2/+1)", "above_valence_band_eV": {"HSE06": 0.13, "PBE0": 0.52}, "below_conduction_band_in_HSE06_eV": 2.85}, {"transition": "(+1/0)", "above_valence_band_eV": {"HSE06": 0.56, "PBE0": 0.94, "r2SCAN": -0.15}, "below_conduction_band_in_HSE06_eV": 2.43}], "parts_alone": {"Si_Ga": {"stable_charges_in_HSE06": [1], "charge_transition_levels": []}, "F_i": {"stable_charges_in_HSE06": [2, 1, 0, -1], "charge_transition_levels": [{"transition": "(+2/+1)", "above_valence_band_eV": {"HSE06": 0.04, "PBE0": 0.41, "r2SCAN": -0.39}, "below_conduction_band_in_HSE06_eV": 2.95}, {"transition": "(+1/0)", "above_valence_band_eV": {"HSE06": 0.42, "PBE0": 0.8, "r2SCAN": -0.15}, "below_conduction_band_in_HSE06_eV": 2.56}, {"transition": "(0/-1)", "above_valence_band_eV": {"HSE06": 0.9, "PBE0": 1.29, "r2SCAN": 0.2, "r2SCAN_in_the_large_cell": 0.2}, "below_conduction_band_in_HSE06_eV": 2.08}]}}, "states": [{"method": "HSE06", "charge": 2, "stable_for_fermi_levels_eV": [0.0, 0.13], "net_spin_μB": 2, "structure": "One F lies between the sites, with 1 Ga at 1.88 Å, 2 Zn at 1.94 to 2.11 Å and 3 O at 2.34 to 2.40 Å. One Si lies 0.31 Å from a 5-fold site of Ga, with 4 O at 1.64 to 1.66 Å. Those two atoms are 3.50 Å apart. Of the host's other atoms, these have drawn apart: Ga–O from 1.89 to 2.87 Å. Its largest moments, in μB, are 0.84 on O, 0.51 on O and 0.43 on O.", "energy_eV": {"HSE06": 2337.738}, "of_which_Kumagai_Oba_correction_eV": 0.558, "nearest_atoms": ["F -0.97 -0.44 -1.39", "Si 0.97 0.44 1.39", "O 2.32 1.21 0.90", "O 0.95 0.41 3.04", "O -0.37 1.30 0.92", "O 0.98 -1.15 0.90", "Ga -2.30 -1.76 -1.39", "Zn -0.76 1.49 -1.51", "Zn 0.85 -1.51 -1.50", "O -2.68 1.00 -0.73", "O -0.70 -2.76 -1.12", "O 1.20 0.60 -1.31", "O -2.41 -1.54 -3.30", "O -2.41 -1.53 0.65", "O -0.77 1.37 -3.47", "O 0.88 -1.48 -3.45", "Zn -2.31 0.39 1.16", "O -4.09 1.37 1.01"], "next_state_found": {"method": "HSE06", "higher_by_eV": {"HSE06": 0.16}, "net_spin_μB": 2, "structure": "One F lies between the sites, with 1 Ga at 1.87 Å, 2 Zn at 2.00 Å and 3 O at 2.33 to 2.41 Å. One Si lies on a 5-fold site of Ga, with 5 O at 1.65 to 2.01 Å. Those two atoms are 3.34 Å apart. Its largest moments, in μB, are 0.52 on O, 0.50 on O, 0.44 on O and 0.42 on O."}}, {"method": "HSE06", "charge": 1, "stable_for_fermi_levels_eV": [0.13, 0.56], "net_spin_μB": 1, "structure": "One F lies between the sites, with 1 Ga at 1.84 Å, 2 Zn at 1.95 to 2.25 Å and 1 O at 2.29 Å. One Si lies on a 5-fold site of Ga, with 4 O at 1.63 to 1.68 Å. Those two atoms are 3.65 Å apart. Of the host's other atoms, these have drawn apart: Ga–O from 1.89 to 3.06 Å. Its largest moments, in μB, are 0.62 on O and 0.32 on O.", "energy_eV": {"HSE06": 2337.872}, "of_which_Kumagai_Oba_correction_eV": 0.137, "nearest_atoms": ["F -1.07 -0.42 -1.41", "Si 1.07 0.42 1.41", "O 2.47 1.21 1.12", "O -0.29 1.28 1.03", "O 1.07 -1.21 1.01", "O 1.00 0.37 3.09", "Ga -2.23 -1.84 -1.35", "Zn -0.47 1.44 -1.44", "Zn 0.93 -1.43 -1.43", "O -2.59 1.10 -0.60", "O -0.61 -2.75 -1.05", "O 1.21 0.49 -1.15", "O -2.36 -1.62 -3.26", "O -0.70 1.35 -3.42", "O -2.35 -1.56 0.71", "Zn -2.24 0.36 1.22", "O -4.04 1.34 1.09"], "next_state_found": {"method": "HSE06", "higher_by_eV": {"HSE06": 0.03}, "net_spin_μB": 1, "structure": "One F lies between the sites, with 2 Zn at 1.92 Å, 1 Ga at 2.13 Å and 3 O at 2.30 to 2.36 Å. One Si lies on a 5-fold site of Ga, with 5 O at 1.70 to 1.84 Å. Those two atoms are 3.09 Å apart. Of the host's other atoms, these have drawn apart: Zn–O from 1.98 to 2.68 Å and Zn–O from 1.98 to 2.66 Å. Its largest moments, in μB, are 0.57 on O and 0.39 on O."}}, {"method": "HSE06", "charge": 0, "stable_for_fermi_levels_eV": [0.56, 2.98], "net_spin_μB": 0, "structure": "One Si lies on a 5-fold site of Ga, with 4 O at 1.69 to 1.71 Å and 1 F at 1.81 Å. One F lies between the sites, with 1 Si at 1.81 Å, 2 Zn at 2.03 Å and 6 O at 2.23 to 2.56 Å. Those two atoms are 1.81 Å apart. Of the host's other atoms, these have drawn apart: Zn–O from 2.00 to 2.63 Å.", "energy_eV": {"HSE06": 2338.428}, "of_which_Kumagai_Oba_correction_eV": 0, "nearest_atoms": ["Si 0.78 0.45 -0.11", "F -0.78 -0.45 0.11", "O -0.32 1.61 -0.63", "O 1.22 -1.10 -0.62", "O 0.86 0.49 1.59", "O 2.22 1.28 -0.51", "Zn -0.97 -2.43 -0.29", "Zn -2.61 0.35 -0.29", "O -2.74 -1.60 -0.73", "O -2.52 0.50 1.69", "O -0.81 -2.45 1.70", "O 0.85 0.48 -2.88"], "next_state_found": {"method": "HSE06", "higher_by_eV": {"HSE06": 0.05}, "net_spin_μB": 0, "structure": "One F lies between the sites, with 1 Ga at 1.97 Å, 2 Zn at 1.97 Å and 6 O at 2.35 to 2.47 Å. One Si lies on a 5-fold site of Ga, with 5 O at 1.67 to 1.88 Å. Those two atoms are 3.70 Å apart."}}], "search": {"charges_tried": [-2, -1, 0, 1, 2], "r2SCAN_relaxations_in_the_small_cell": 363, "r2SCAN_relaxations_in_the_main_cell": 35, "HSE06_relaxations": 23}, "host_crystal": {"lattice": "relaxed in r²SCAN", "primitive_cell_Å": ["6.6339 0.0247 0.0277", "-1.6478 2.8541 0.0000", "1.6985 0.9806 8.6079"], "atoms_Å": ["Ga 1.6543 2.8578 0.0470", "In 1.6927 2.8800 5.5759", "Ga 0.0327 1.9216 2.4968", "O 1.6350 2.8467 2.2002", "O 0.0520 1.9327 0.3436", "O 6.6606 1.9428 4.4664", "O 5.0066 0.9878 6.7130", "Zn 1.6929 0.9774 8.5639", "In 5.0097 2.8923 5.5897", "Zn 3.3403 1.9285 2.5878", "O 5.0529 2.9173 2.3209", "O 3.2680 1.8868 0.2505", "O 3.3670 1.9440 4.5695", "O 1.6662 0.9620 6.5822"], "static_permittivity_in_r2SCAN_xx_yy_zz": [9.2, 9.1, 17.2], "supercells": {"small": {"atoms": 84, "nearest_image_Å": 9.9}, "main": {"atoms": 168, "nearest_image_Å": 13.2, "matrix": [[-2, -3, 1], [0, 3, -1], [-1, -3, -1]], "k_point": [0.147, 0.187, -0.292]}, "large": {"atoms": 336, "nearest_image_Å": 17.3}}}, "notes_on_the_results": {"notes_with_values_in_HSE06_unless_they_name_another_method": ["Si_Ga–F_i(+2) is metastable: in r²SCAN the same atoms are 1.07 eV lower as another defect, which isn't counted and wasn't itself searched. There: One Si lies 0.47 Å from a 5-fold site of Ga, with 4 O at 1.61 to 1.68 Å. One F lies 0.31 Å from a 4-fold site of O, with 3 In at 2.17 to 2.33 Å, 5 O at 2.26 to 2.81 Å and 1 Si at 2.57 Å. One O lies 0.96 Å from a 4-fold site of O, with 1 O at 1.45 Å and 1 Si at 1.67 Å.", "Si_Ga–F_i(0) is metastable: in r²SCAN the same atoms are 0.39 eV lower as another defect, which isn't counted and wasn't itself searched. There: One Zn lies 0.32 Å from a 5-fold site of Ga, with 4 O at 1.94 to 2.20 Å and 1 F at 2.02 Å. One O lies between the sites, with 1 Si at 1.66 Å, 1 Ga at 1.83 Å, 1 F at 2.28 Å and 1 Zn at 2.38 Å. One Si lies on a 5-fold site of Zn, with 4 O at 1.66 to 1.73 Å and 1 F at 1.76 Å. One F lies between the sites, with 1 Si at 1.76 Å, 2 Zn at 2.02 to 2.18 Å and 4 O at 2.24 to 2.51 Å. A 4-fold site of O is empty, 2.22 Å from the Zn, 1.16 Å from the O and 2.05 Å from the Si.", "In r²SCAN, at some Fermi levels, the atoms of Si_Ga–F_i are lower as another defect of charge +2, which isn't counted. There: One Si lies 0.47 Å from a 5-fold site of Ga, with 4 O at 1.61 to 1.68 Å. One F lies 0.31 Å from a 4-fold site of O, with 3 In at 2.17 to 2.33 Å, 5 O at 2.26 to 2.81 Å and 1 Si at 2.57 Å. One O lies 0.96 Å from a 4-fold site of O, with 1 O at 1.45 Å and 1 Si at 1.67 Å.", "Si_Ga–F_i(+2) has a state in which atoms of the host have joined or left their sites to take the further holes, which isn't counted. It would lie under the less positive charges for a Fermi level below 1.11 eV. The state that is given lies 1.53 eV above it.", "F_i(+1) is metastable: in r²SCAN the same atoms are 1.12 eV lower as another defect, which isn't counted and wasn't itself searched. There: One F lies 0.48 Å from a 4-fold site of O, with 1 Ga at 1.89 Å, 2 Zn at 2.05 to 2.41 Å and 1 O at 2.33 Å. One O lies 0.90 Å from a 4-fold site of O, with 1 O at 1.45 Å, 1 Ga at 1.86 Å and 1 Zn at 1.99 Å. Those two atoms are 2.33 Å apart. Of the host's other atoms, these have drawn apart: Ga–O from 1.89 to 2.67 Å.", "In r²SCAN, at some Fermi levels, the atoms of F_i are lower as another defect of charge +1, which isn't counted. There: One F lies 0.48 Å from a 4-fold site of O, with 1 Ga at 1.89 Å, 2 Zn at 2.05 to 2.41 Å and 1 O at 2.33 Å. One O lies 0.90 Å from a 4-fold site of O, with 1 O at 1.45 Å, 1 Ga at 1.86 Å and 1 Zn at 1.99 Å. Those two atoms are 2.33 Å apart. Of the host's other atoms, these have drawn apart: Ga–O from 1.89 to 2.67 Å."]}, "run_times": ["search of many r²SCAN relaxations, four at a time, in the small cell, 9 runs (84 to 85 atoms): 889 to 2,948 s each on 16 vCPUs (AMD EPYC, Intel Xeon).", "r²SCAN relaxation, in the main cell, 36 runs: 83 to 469 s each on 8 vCPUs (AMD EPYC, Intel Xeon).", "HSE06 band edges, in the primitive cell (14 atoms): 20 s on 32 vCPUs (AMD EPYC).", "r²SCAN band edges, in the primitive cell, 2 runs (14 atoms): 8 to 75 s each on 32 vCPUs (AMD EPYC).", "HSE06 relaxation, in the main cell, 24 runs: 7 to 48 s each on one H100.", "r²SCAN relaxation, in the large cell: 64 s on 32 vCPUs (AMD EPYC).", "r²SCAN relaxation, in the large cell, 3 runs: 7 to 13 s each on one H100.", "PBE0 relaxation, in the main cell, 4 runs: 7 to 12 s each on one H100.", "PBE0 band edges, in the primitive cell (14 atoms): 19 s on 32 vCPUs (AMD EPYC)."]}